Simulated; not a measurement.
{"formula": "Bi6Ti3RuO18", "space_group": "P1", "property": "Mössbauer parameters", "of": {"nucleus": "99Ru"}, "method": {"name": "r²SCAN", "program": "dft", "known_error": "In our tests its isomer shifts missed 11 measured ones by 0.06 mm/s on average, of a range of 1.9."}, "notes": ["The parameters are for atoms at rest. Velocities are for the γ ray of 89.4 keV. The coupling is eQVzz, for the excited level's tabulated quadrupole moment Q of +231 mb (Stone, IAEA, INDC(NDS)-0833, 2021).", "The hyperfine field rests on the calculated magnetic order, leaves out its orbital and dipolar parts, which can be as large, and isn't given as a value. In our tests on two oxides, with parallel spins, it was 0.9 and 2.9 times the measured one.", "The isomer shift is against Ru metal, from the density at the nucleus by a straight line that is fitted to the measured shifts of 11 sites. Four of those are complex ions, which we calculated in salts of our own choice. We haven't compared this nucleus's calculated couplings with measured ones.", "Spin–orbit coupling is left out, which can move the gradients at and beside Bi. In our tests it moved some heavy elements' by next to nothing, and Bi's in Bi₂Se₃ by over half.", "The gradients are those of the magnetic state, whose order, uneven filling of the orbitals or slight distortion can give a site a gradient or an asymmetry that the structure's symmetry forbids.", "The gradient at Ru depends on how its open d shell is filled, which spin–orbit coupling, left out here, can change. In our tests on four salts of Fe with nearly degenerate d orbitals, the splittings were mostly 1.6 to 3 times too large.", "The remaining notes are on the crystal's structure and ground state.", "Without a U, r²SCAN can turn an insulating oxide or halide with moments into a metal.", "The magnetic orders were compared without spin–orbit coupling, which is strong on Ru, and can change which is lowest.", "r²SCAN can give a metal moments that are too large, or that the real one lacks, and can choose the wrong order."], "caution": "The crystal's structure or ground state is in some doubt; see the notes after the results.", "values": {"sites": {"Ru": {"isomer_shift_mm_per_s": 0.23, "quadrupole_coupling_mm_per_s": 0.27, "Vzz_1e21_V_per_m2": 3.43, "asymmetry": 0.64, "Vzz_axis": "at 39° to its shortest bond (to O)", "contact_hyperfine_field_T": null}}}, "structure": {"cell": {"a": 5.343, "b": 5.392, "c": 12.88, "alpha": 89.89, "beta": 101.98, "gamma": 90.22}, "sites": [["Bi", "1a", 0, 0, 0], ["Bi", "1a", 0.0694, 0.4859, 0.2073], ["Bi", "1a", 0.2818, 0.4958, 0.6076], ["Bi", "1a", 0.4685, 0.5082, 0.0013], ["Bi", "1a", 0.6073, 0.9983, 0.2054], ["Bi", "1a", 0.7747, 0.0061, 0.6096], ["Ti", "1a", 0.1963, 0.0403, 0.4223], ["Ti", "1a", 0.3633, 0.0483, 0.7762], ["Ti", "1a", 0.868, 0.5512, 0.7774], ["Ru", "1a", 0.6903, 0.5562, 0.4262], ["O", "1a", 0.0459, 0.0834, 0.2821], ["O", "1a", 0.0603, 0.2828, 0.7279], ["O", "1a", 0.1221, 0.7813, 0.7272], ["O", "1a", 0.2744, 0.2668, 0.1001], ["O", "1a", 0.2884, 0.7663, 0.0989], ["O", "1a", 0.3452, 0.0927, 0.5829], ["O", "1a", 0.3855, 0.044, 0.9131], ["O", "1a", 0.3937, 0.3728, 0.4111], ["O", "1a", 0.4822, 0.8611, 0.4094], ["O", "1a", 0.5563, 0.3621, 0.7569], ["O", "1a", 0.6572, 0.8622, 0.7578], ["O", "1a", 0.6908, 0.5903, 0.583], ["O", "1a", 0.69, 0.5585, 0.2824], ["O", "1a", 0.7729, 0.2703, 0.0999], ["O", "1a", 0.7873, 0.7678, 0.1009], ["O", "1a", 0.9176, 0.2953, 0.463], ["O", "1a", 0.9903, 0.7827, 0.4567], ["O", "1a", 0.9795, 0.5517, 0.9142]], "relaxed_in": "r²SCAN", "starting_structure": "a guess, made by putting other elements into another crystal's structure, and relaxing or resizing it with learned potentials"}, "ground_state": {"method": "r²SCAN", "program": "dft", "energy_above_hull_meV_per_atom": 6, "magnetic_order": "ferromagnetic", "kind_of_order_is_decided_in_this_method": false}, "notes_on_the_results": {"notes": ["At Ru the calculation gives a contact hyperfine field of −35.4 T, counted as positive along the crystal's net spin moment.", "By Löwdin's projections, Ru's d orbitals hold 5.92 electrons, and dxy + dx²−y² − (dxz + dyz)/2 − dz² is +0.11, with z along the axis of Vzz. These counts move charge from anions to cations, so they compare only between sites with like neighbours, and to about 0.03 electron. A positive imbalance makes Vzz more positive, but uneven p orbitals, which aren't counted, often outweigh it.", "The remaining notes are on the crystal's structure and ground state.", "The magnetic order is undecided, since the lowest states are too close to rank with confidence.", "The ground state's Fermi level lies about 1.4 eV below a gap of about 1.0 eV, with 4 holes between them for every 28 atoms."]}, "run_times": {"this_property": ["r²SCAN single point with electric field gradients, 2 runs (28 atoms, spin-polarised): 2.5 min (160 k-points) and 3.3 min (280 k-points) on 16 vCPUs (AMD EPYC).", "r²SCAN single point (28 atoms, 280 k-points, spin-polarised): 5.6 min on 16 vCPUs (AMD EPYC).", "Together these used 3.0 vCPU-hours."]}}